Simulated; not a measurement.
{"formula": "Y5ZrN6", "space_group": "C2/m", "property": "surface energy and work function", "of": {"face": "(1 3 1)", "termination": "N, with Y5ZrN4 at 0.09 Å beneath it as cut"}, "method": {"name": "r²SCAN on a slab", "program": "dft", "known_error": "In our r²SCAN tests, work functions were 0.2 eV too low on average and up to 0.7 (37 faces of 16 crystals), and five elements' mean surface energies within 21% of measurement; compounds' are untested."}, "notes": ["The surface stress is rough: in our test on one face of a metal, it went from 0.8 to 1.9 N/m with the mesh and the thickness.", "The cut breaks 22.9 Y–Y (3.40 to 3.42 Å), 14.3 Y–N (2.40 to 2.51 Å), 11.4 Y–Zr (3.41 to 3.42 Å) and 2.9 Zr–N (2.32 Å) bonds per nm², for the two new faces together.", "The slab is bare and stoichiometric. A learned potential (PET-OMat) chose its cut and starting positions, from which r²SCAN relaxed it. A reconstruction may have been missed, and no other thickness was tried."], "caution": "Some of these results are doubtful; see the notes after them.", "values": {"surface_energy_J_per_m2": 1.21, "work_function_eV": 1.88, "tensile_surface_stress_averaged_over_directions_N_per_m": 2.5, "outer_atoms_move_out_from_slab_middle_A": {"N": -0.12}}, "structure": {"cell": {"a": 5.916, "b": 10.249, "c": 5.915, "beta": 109.47}, "sites": [["Y", "2a", 0, 0, 0], ["Y", "4g", 0, 0.3339, 0], ["Y", "4h", 0, 0.1667, 0.5], ["Zr", "2d", 0, 0.5, 0.5], ["N", "4i", 0.261, 0, 0.7422], ["N", "8j", 0.2404, 0.3402, 0.7417]], "relaxed_in": "r²SCAN", "starting_structure": "a calculated one from the Alexandria database", "slab": {"atoms": 60, "thickness_A": 12.1, "surface_cell": {"a": 7.64, "b": 9.66, "gamma": 71.6}}}, "ground_state": {"method": "r²SCAN", "program": "dft", "energy_above_hull_meV_per_atom": 0, "magnetic_order": "none"}, "notes_on_the_results": {"notes": ["Those differ slightly, which adds to the error of any difference between the runs, and can by itself fail a check.", "The remaining notes are on the crystal's structure and ground state.", "The ground state's Fermi level lies about 1.3 eV above a gap of about 0.4 eV, with 1 electron between them for every 12 atoms."]}, "run_times": {"this_property": ["The learned potential PET-OMat, first guess at the structure, which DFT may not use (12 atoms): 9 s on 4 vCPUs (AMD EPYC).", "The learned potential PET-OMat, screening and relaxations of candidate slabs, 3 runs (at most 112 atoms): from 26 s (1 face) to 3.6 min (17 faces) on 16 vCPUs, summing to 4.5 min.", "r²SCAN relaxation in a fixed cell (60 atoms, 24 k-points, cell with vacuum, 5 steps): 5 s on one H100 GPU.", "r²SCAN relaxation in a fixed cell, 2 runs (cell with vacuum, 5 steps): 35 s (24 atoms, 49 k-points) and 52 s (60 atoms, 20 k-points) on 16 vCPUs (Intel Xeon).", "r²SCAN single point, 2 runs: 2.1 min (12 atoms, 1,296 k-points) and 3.7 min (60 atoms, 48 k-points, cell with vacuum) on 4 vCPUs (Intel Xeon 6975P-C).", "r²SCAN single point (60 atoms, 48 k-points, cell with vacuum): 4 s on one H100 GPU.", "r²SCAN single point, 2 runs (12 atoms): 36 s (1,300 k-points) and 44 s (1,296 k-points) on 16 vCPUs (Intel Xeon).", "r²SCAN single point (24 atoms, 100 k-points, cell with vacuum): 52 s on 16 vCPUs (Intel Xeon).", "Together these used 2.6 vCPU-hours and 9 s of an H100.", "These runs were for 3 cuts of its faces together."]}}